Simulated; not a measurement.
{"material": "amorphous SiO₂/largely crystalline HfO₂ with an oxide layer of 50% Ho and 50% W", "family": "dipole layers between amorphous silica and largely crystalline hafnia", "design": {"dopant": "W", "codopant": "Ho", "share": 50}, "added_cations_1e14_per_cm2": {"Ho": 3.63, "W": 3.63}, "method": "Learned potentials made this structure. NEP89 quenched the two films, and PET-MAD relaxed them, and then, with every mass set to 25 u, melted the middle of the stack at 5000 K, held it at 3200 K for 4.5 ps, cooled it to 1400 K in 9 ps and then to 100 K, and relaxed it. r²SCAN in our DFT code at 500 eV (PAW, Γ point, dipole correction) then relaxed it for up to 12 steps, towards 0.12 eV/Å. Atoms tagged 0 stayed where the potentials put them, and those tagged 2 moved as one body. The undoped stacks' and crystalline oxides' values were calculated beforehand in our DFT code, with the same PAW files. A threshold shift is the vacuum step of a blank, which is the same stack with a layer of HfO₂, less this stack's. The learned potential is poor for open 4f shells, so it melted Y in place of Ho, and only the DFT relaxation tells the two apart. There Ho is trivalent, with its 4f electrons held in the core, so their levels are left out of the gap.", "check_against_measurements": "This method missed its check: for six elements, differences between mean shifts were 0.32 V off, where 0.25 was allowed and predicting no change gives 0.44. That supports a large change's direction, and not its size. The other quantities are unchecked. No measured shift was compared for Ho. No measured shift was compared for W.", "limits": "There is no silicon channel, gate metal or fixed charge, and the layer was put at the interface by hand. The potentials have no explicit long-range electrostatics. PET-MAD's energies favour large dipoles more than r²SCAN's do, so it probably exaggerates differences between layers. The slab's free faces can set its gap. The melt's height is fixed by an assumed volume for each oxide, which the added thickness mostly repeats.", "note": "This is one small glass. Its step scatters from glass to glass by 0.6 to 1.2 V, depending on the layer, so only the mean of many is a prediction. A state's shares are as our DFT code divides it among the atoms, and another division would give other shares.", "caution": "Some of these results are doubtful; see the notes after them.", "zero_of_the_shifts": "The blank only adds HfO₂ to HfO₂, which should shift nothing, yet its vacuum step lies 0.26 ± 0.05 V from that of the stack with no layer, for an unknown cause. So the zero of these shifts is unsure by about that much, and those from the blank were mostly more negative than the measured ones. This layer's mean shift is negative from the blank and positive from the stack with no layer, so the calculation doesn't show which way it moves a threshold.", "threshold_shift_of_all_cells_V": {"mean": -0.226, "standard_error": 0.082, "cells": 126, "mean_from_the_stack_with_no_layer": 0.037}, "r2SCAN": {"vacuum_step_hafnia_less_silica_eV": -0.555, "slab_gap_eV": 2.977, "highest_filled_state_shares": {"Si": 0.0, "O": 0.95, "Hf": 0.04, "Ho": 0.0, "W": 0.0}, "lowest_empty_state_shares": {"Si": 0.02, "O": 0.42, "Hf": 0.0, "Ho": 0.01, "W": 0.55}, "threshold_shift_V": -1.467, "largest_force_left_eV_per_angstrom": 0.103, "dopants": {"Ho": {"effective_coordination_number": 5.85, "oxygen_bond_angstrom": 2.244, "share_of_its_oxygens_on_Si": 0.28, "share_of_its_oxygens_on_Hf": 0.28}, "W": {"effective_coordination_number": 4.24, "oxygen_bond_angstrom": 1.806, "share_of_its_oxygens_on_Si": 0.11, "share_of_its_oxygens_on_Hf": 0.44}}, "Si_O_Si_bridges": 43, "oxygens_on_one_Si": 10, "O_O_bonds": 0}, "structure_from_the_learned_potentials": {"cell_angstrom": [10.5, 10.5, 30.0], "elements": "Si O Si O Si O Si Si O O O Si O Si O O O Si O O O O Si O Si O O O O Si O O O O O O Si Si Si Si Si O O O O O Si O O O O O O O O O Si O O O Si Si O O O Si O Si O O Si Si O O Hf Hf O O Hf O Hf O O O O Hf Hf O Hf O Hf O O Hf O O O O O Hf O Hf O O O O Hf O O O O Hf O O Hf O O Hf Hf O O Hf O Hf Hf O Hf O O O Hf O O O Hf O O O O O O Hf Hf O O Ho O W O O O O O Ho O O W O W O O Ho W O Ho O O O O O", "tags": "01010000111111011111110110011001001011101000011110000010000101001101001012122112212112211222111221112121111122121111221112221212122122122212122211111111111111111111111111", "positions_angstrom": [[3.743, 9.258, 7.341], [6.188, 2.579, 11.014], [0.996, 9.025, 6.499], [4.159, 1.035, 10.553], [5.669, 6.847, 7.507], [3.729, 0.395, 7.554], [1.188, 6.043, 6.18], [9.689, 3.949, 5.948], [8.538, 6.33, 14.404], [1.692, 8.455, 12.577], [1.377, 3.598, 12.109], [8.608, 0.235, 8.924], [1.284, 7.419, 10.216], [2.837, 4.316, 12.249], [6.398, 7.084, 8.932], [0.318, 5.298, 14.688], [5.448, 0.845, 12.865], [4.052, 4.864, 18.297], [0.113, 4.616, 10.05], [8.901, 0.041, 10.487], [6.376, 3.091, 13.689], [3.302, 4.084, 13.772], [3.985, 4.706, 6.301], [7.019, 8.763, 13.481], [4.32, 0.206, 11.919], [5.349, 4.508, 5.376], [6.988, 3.467, 7.209], [9.899, 2.329, 11.022], [2.869, 0.183, 12.633], [10.188, 5.199, 8.614], [9.614, 4.097, 7.576], [0.117, 0.221, 12.484], [8.946, 6.193, 8.899], [3.477, 3.138, 6.54], [2.539, 5.923, 11.981], [4.702, 2.614, 8.621], [6.578, 2.043, 12.541], [9.737, 5.659, 13.529], [4.719, 2.551, 10.274], [4.295, 1.884, 7.237], [10.427, 3.78, 11.431], [2.595, 9.152, 6.192], [4.532, 5.652, 7.552], [8.241, 4.316, 5.243], [0.747, 9.041, 8.11], [3.791, 3.672, 11.048], [1.382, 7.048, 11.814], [8.333, 9.051, 8.578], [7.779, 7.792, 10.854], [8.18, 1.117, 6.205], [0.695, 7.567, 5.833], [9.844, 1.242, 8.214], [0.072, 10.287, 6.011], [0.232, 5.026, 5.362], [1.603, 9.972, 10.428], [2.716, 5.594, 5.776], [6.854, 4.629, 6.058], [5.634, 1.477, 6.424], [7.288, 1.22, 8.616], [8.052, 1.306, 12.581], [9.772, 1.103, 6.563], [9.376, 0.982, 11.718], [5.046, 8.304, 7.004], [3.22, 8.6, 8.734], [9.39, 4.387, 12.541], [7.982, 7.529, 9.209], [6.85, 6.189, 6.568], [1.72, 8.74, 9.377], [0.929, 5.877, 7.791], [10.278, 2.436, 5.764], [1.513, 9.983, 12.059], [7.044, 1.832, 7.12], [5.754, 6.622, 12.719], [3.166, 3.117, 22.744], [2.176, 1.178, 17.372], [1.918, 6.609, 24.33], [6.021, 4.863, 24.754], [4.176, 3.455, 19.223], [3.631, 9.944, 20.313], [0.771, 4.86, 24.757], [1.918, 3.111, 24.33], [2.546, 9.924, 16.28], [8.416, 3.11, 22.745], [4.409, 1.454, 21.069], [9.652, 4.773, 21.076], [9.83, 8.359, 23.226], [7.168, 3.111, 24.331], [5.747, 2.501, 17.151], [2.795, 2.717, 20.603], [0.774, 8.36, 24.751], [4.58, 8.363, 23.226], [5.695, 10.113, 22.941], [0.472, 6.473, 19.861], [5.514, 1.769, 19.166], [5.52, 5.608, 18.428], [0.773, 1.361, 24.753], [8.415, 6.614, 22.744], [9.687, 1.127, 21.163], [4.519, 5.204, 21.188], [7.52, 10.079, 20.745], [3.214, 4.864, 24.703], [5.684, 6.497, 20.308], [0.444, 6.608, 22.941], [6.893, 3.413, 19.02], [7.153, 8.009, 20.599], [3.09, 5.983, 19.0], [0.328, 10.193, 20.346], [9.695, 8.574, 21.158], [0.446, 3.111, 22.94], [3.164, 10.11, 22.743], [5.756, 10.221, 19.711], [9.831, 4.859, 23.227], [7.066, 1.618, 20.66], [1.964, 0.824, 20.72], [0.499, 4.416, 19.362], [3.688, 0.818, 18.665], [8.465, 1.365, 24.702], [1.917, 10.11, 24.328], [9.555, 1.601, 17.69], [1.881, 4.533, 20.872], [1.9, 8.728, 20.491], [9.831, 1.362, 23.227], [6.022, 1.361, 24.756], [7.166, 6.612, 24.329], [8.113, 3.396, 20.664], [3.215, 8.361, 24.701], [2.355, 6.663, 20.703], [3.214, 1.363, 24.696], [8.97, 7.659, 18.549], [8.462, 4.862, 24.699], [4.58, 4.862, 23.227], [3.671, 8.642, 18.447], [8.466, 8.362, 24.703], [8.414, 10.113, 22.745], [8.934, 6.807, 20.477], [5.694, 3.112, 22.942], [3.165, 6.612, 22.744], [6.023, 8.364, 24.753], [3.008, 2.128, 15.895], [0.442, 10.11, 22.941], [4.4, 7.673, 15.72], [4.582, 1.361, 23.225], [7.168, 10.112, 24.332], [5.694, 6.613, 22.939], [8.214, 5.439, 17.54], [1.69, 3.929, 15.755], [7.338, 5.376, 20.582], [7.121, 4.044, 17.254], [9.445, 3.026, 19.166], [8.703, 10.151, 19.156], [8.217, 0.335, 16.867], [0.568, 4.852, 17.438], [4.38, 8.085, 21.042], [10.016, 6.448, 16.516], [3.585, 4.583, 16.786], [7.028, 8.272, 16.704], [3.108, 8.31, 16.795], [0.524, 0.245, 18.37], [8.457, 9.073, 17.401], [6.21, 4.831, 15.841], [1.67, 7.294, 16.698], [6.448, 6.885, 15.066], [6.369, 8.097, 12.038], [8.362, 2.986, 16.579], [4.816, 3.136, 15.187], [1.674, 2.786, 18.869], [4.937, 9.175, 11.549], [9.724, 8.69, 16.251], [10.444, 6.636, 12.414], [0.478, 2.088, 16.475]]}, "structure_after_r2SCAN": {"cell_angstrom": [10.5, 10.5, 30.0], "elements": "Si O Si O Si O Si Si O O O Si O Si O O O Si O O O O Si O Si O O O O Si O O O O O O Si Si Si Si Si O O O O O Si O O O O O O O O O Si O O O Si Si O O O Si O Si O O Si Si O O Hf Hf O O Hf O Hf O O O O Hf Hf O Hf O Hf O O Hf O O O O O Hf O Hf O O O O Hf O O O O Hf O O Hf O O Hf Hf O O Hf O Hf Hf O Hf O O O Hf O O O Hf O O O O O O Hf Hf O O Ho O W O O O O O Ho O O W O W O O Ho W O Ho O O O O O", "tags": "01010000111111011111110110011001001011101000011110000010000101001101001012122112212112211222111221112121111122121111221112221212122122122212122211111111111111111111111111", "positions_angstrom": [[3.743, 9.258, 7.341], [6.338, 2.517, 10.851], [0.996, 9.025, 6.499], [4.203, 1.095, 10.623], [5.669, 6.847, 7.507], [3.729, 0.395, 7.554], [1.188, 6.043, 6.18], [9.689, 3.949, 5.948], [8.878, 6.322, 14.309], [1.822, 8.424, 12.526], [1.601, 3.593, 11.965], [8.614, 0.222, 8.904], [1.319, 7.434, 10.149], [3.028, 4.377, 12.11], [6.398, 7.084, 8.932], [0.694, 5.288, 14.439], [5.489, 1.119, 12.93], [4.625, 4.879, 17.917], [0.165, 4.56, 9.997], [8.986, -0.001, 10.44], [6.738, 3.335, 13.373], [3.575, 4.152, 13.593], [3.985, 4.706, 6.301], [7.344, 8.829, 13.481], [4.41, 0.325, 12.022], [5.349, 4.508, 5.376], [6.988, 3.467, 7.209], [10.099, 2.232, 11.004], [2.94, 0.192, 12.676], [10.188, 5.199, 8.614], [9.614, 4.097, 7.576], [0.183, 0.132, 12.491], [8.946, 6.193, 8.899], [3.477, 3.138, 6.54], [2.694, 5.964, 11.838], [4.702, 2.614, 8.621], [6.757, 2.124, 12.398], [9.993, 5.6, 13.404], [4.825, 2.559, 10.242], [4.295, 1.884, 7.237], [10.608, 3.703, 11.373], [2.595, 9.152, 6.192], [4.532, 5.652, 7.552], [8.241, 4.316, 5.243], [0.747, 9.041, 8.11], [4.004, 3.779, 10.932], [1.502, 7.046, 11.723], [8.316, 9.057, 8.517], [7.858, 7.839, 10.813], [8.18, 1.117, 6.205], [0.695, 7.567, 5.833], [9.844, 1.242, 8.214], [0.072, 10.287, 6.011], [0.232, 5.026, 5.362], [1.669, 9.996, 10.432], [2.716, 5.594, 5.776], [6.854, 4.629, 6.058], [5.634, 1.477, 6.424], [7.288, 1.22, 8.616], [8.134, 1.234, 12.485], [9.772, 1.103, 6.563], [9.493, 0.913, 11.683], [5.046, 8.304, 7.004], [3.22, 8.6, 8.734], [9.598, 4.292, 12.501], [7.988, 7.538, 9.182], [6.85, 6.189, 6.568], [1.735, 8.776, 9.37], [0.929, 5.877, 7.791], [10.278, 2.436, 5.764], [1.613, 9.965, 12.07], [7.044, 1.832, 7.12], [5.971, 6.725, 12.739], [3.816, 3.103, 22.311], [2.721, 1.194, 17.022], [2.568, 6.595, 23.897], [6.671, 4.849, 24.321], [4.749, 3.463, 18.804], [4.228, 9.936, 19.904], [1.421, 4.846, 24.323], [2.568, 3.097, 23.897], [3.044, 9.952, 15.88], [9.066, 3.096, 22.311], [5.027, 1.458, 20.64], [10.258, 4.752, 20.662], [10.479, 8.345, 22.793], [7.818, 3.097, 23.898], [6.29, 2.506, 16.745], [3.413, 2.712, 20.194], [1.423, 8.346, 24.317], [5.23, 8.349, 22.793], [6.345, 10.099, 22.507], [1.067, 6.46, 19.455], [6.107, 1.74, 18.743], [6.118, 5.58, 17.986], [1.423, 1.348, 24.32], [9.065, 6.6, 22.31], [10.332, 1.134, 20.736], [5.198, 5.155, 20.764], [8.092, 10.066, 20.361], [3.864, 4.851, 24.269], [6.286, 6.49, 19.884], [1.094, 6.594, 22.507], [7.447, 3.392, 18.64], [7.76, 7.999, 20.172], [3.75, 6.054, 18.637], [0.928, 10.184, 19.927], [10.31, 8.56, 20.733], [1.096, 3.098, 22.507], [3.814, 10.096, 22.309], [6.35, 10.206, 19.287], [10.48, 4.845, 22.794], [7.676, 1.597, 20.261], [2.584, 0.81, 20.272], [1.08, 4.387, 18.997], [4.284, 0.827, 18.246], [9.115, 1.351, 24.269], [2.566, 10.096, 23.894], [10.086, 1.622, 17.272], [2.514, 4.54, 20.458], [2.493, 8.723, 20.103], [10.48, 1.348, 22.793], [6.672, 1.347, 24.322], [7.816, 6.598, 23.896], [8.696, 3.384, 20.255], [3.865, 8.347, 24.268], [2.926, 6.675, 20.317], [3.864, 1.349, 24.262], [9.59, 7.681, 18.129], [9.112, 4.848, 24.266], [5.23, 4.849, 22.794], [4.2, 8.693, 18.054], [9.115, 8.348, 24.269], [9.064, 10.099, 22.312], [9.538, 6.804, 20.055], [6.344, 3.098, 22.508], [3.815, 6.598, 22.31], [6.673, 8.35, 24.32], [3.499, 2.162, 15.555], [1.092, 10.096, 22.507], [4.821, 7.684, 15.343], [5.232, 1.347, 22.791], [7.818, 10.098, 23.898], [6.344, 6.6, 22.506], [8.736, 5.446, 17.199], [2.144, 3.944, 15.455], [7.958, 5.382, 20.137], [7.655, 4.046, 16.886], [10.016, 3.016, 18.76], [9.269, 10.139, 18.773], [8.709, 0.364, 16.501], [1.098, 4.894, 17.113], [4.998, 8.076, 20.621], [10.512, 6.5, 16.252], [4.083, 4.618, 16.429], [7.395, 8.341, 16.583], [3.564, 8.346, 16.436], [1.054, 0.256, 17.954], [8.928, 9.108, 17.058], [6.702, 4.826, 15.515], [2.102, 7.36, 16.405], [6.871, 6.908, 15.014], [6.556, 8.214, 12.084], [8.912, 3.018, 16.177], [5.232, 3.234, 14.904], [2.253, 2.779, 18.47], [5.124, 9.334, 11.695], [10.058, 8.674, 15.785], [10.559, 6.584, 12.231], [1.004, 2.106, 16.076]]}, "notes_on_the_results": {"known_limit": "Where our DFT code holds a lanthanide's 4f shell in the core, it uses pslibrary's PAW files with an added f projector. That projector was set by agreement with VASP, so a repeat in VASP isn't wholly independent. "}, "run_times": ["melt and quench of 2 cells with the learned potential PET-MAD, 64 runs (170 atoms): 2,266 to 6,085 s each on 4 vCPUs (AMD EPYC, Intel Xeon).", "r²SCAN relaxation in our DFT code, 127 runs (170 atoms): 151 to 2,371 s each on 16 vCPUs (AMD EPYC, Intel Xeon).", "HSE06 single point in our DFT code, 4 runs (170 atoms): 523 to 592 s each on 16 vCPUs (AMD EPYC)."]}